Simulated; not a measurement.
{"formula": "Nb2Ru3Pt3", "space_group": "Pmmm", "property": "Bader charges", "method": {"name": "r²SCAN, with Bader's analysis of the density", "program": "our DFT code", "known_error": "In our tests on over 100 crystals, our DFT code's and VASP's mean charges of an element differed by 0.01 e in the median, and by about 0.3 e at most, in perchlorates, where our DFT code's match a calculation with all the electrons."}, "notes": ["Sites are numbered by element in the order of the structure's list, and are given only where an element's atoms differ by 0.05 e or more.", "A Bader charge is not an oxidation state: in a salt it's usually smaller, and in an alloy it also counts how the atoms share the space.", "Our own script averages the atoms' charges, and gives any maximum of the density on a bond between two like atoms of a non-metal or metalloid to those atoms.", "Electrons between the atoms, as in an electride, count as an atom's unless the density has a maximum there.", "The values leave out spin–orbit coupling."], "values": {"mean_charges_e": {"Nb": 1.54, "Ru": -0.21, "Pt": -0.82}, "charges_of_unlike_sites_e": {"Ru1": -0.28, "Ru2": -0.1, "Ru3": -0.25, "Pt1": -0.74, "Pt2": -0.85}, "mean_basin_volumes_Å3": {"Nb": 11.7, "Ru": 14.8, "Pt": 17.2}}, "structure": {"cell": {"a": 3.904, "b": 3.987, "c": 7.674}, "sites": [["Nb", "2q", 0, 0, 0.2426], ["Ru", "1b", 0.5, 0, 0], ["Ru", "1d", 0.5, 0, 0.5], ["Ru", "1e", 0, 0.5, 0], ["Pt", "1g", 0, 0.5, 0.5], ["Pt", "2t", 0.5, 0.5, 0.249]], "relaxed_in": "r²SCAN", "starting_structure": "a calculated one from the Alexandria database"}, "ground_state": {"method": "r²SCAN", "program": "our DFT code", "energy_above_hull_meV_per_atom": 0, "magnetic_order": "none"}, "run_times": {"this_property": ["Our DFT code, r²SCAN single point with Bader charges (8 atoms, 800 k-points): 38 s on 4 vCPUs (AMD EPYC)."]}}